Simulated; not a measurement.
{"formula": "Nb2Pt9Ag", "space_group": "P4/mmm", "property": "optical response and colour of a metal", "method": {"name": "r²SCAN", "program": "dft", "known_error": "In our tests on 21 metals, its reflectance near 633 nm missed the measured one by 4 percentage points in the median, but by 19 to 28 in copper, TiN and AuAl₂, and in an earlier test by 38 in VN."}, "notes": ["The spectrum is that of independent particles, without local fields or spin–orbit coupling. The free electrons' damping isn't calculated, but taken as 0.1 eV. The transitions between bands are smeared by 0.1 eV, and their lifetimes, which would smooth peaks and dips, are left out.", "A reflectance is a flat surface's at normal incidence, and the colour is that of its mirror reflection in daylight. They and ε are means over polarisations. The film is free-standing and has that mean ε, and the sunlight is AM1.5G. The sphere is far smaller than the wavelength, and a value for a range is a mean over photon energy.", "The lowest plasmon is taken as the first energy at which ε₁ rises through zero with an ε₂ under 2, or under 5 if that zero is sharp."], "structure": {"cell": {"a": 3.987, "c": 11.829}, "sites": [["Nb", "2g", 0, 0, 0.3251], ["Pt", "1c", 0.5, 0.5, 0], ["Pt", "2e", 0, 0.5, 0.5], ["Pt", "2h", 0.5, 0.5, 0.3372], ["Pt", "4i", 0, 0.5, 0.1735], ["Ag", "1a", 0, 0, 0]], "relaxed_in": "r²SCAN", "starting_structure": "a calculated one from the Alexandria database"}, "values": {"unscreened_plasma_energy_of_free_electrons_eV": 3.04, "least_unscreened_plasma_energy_over_polarisations_eV": 2.77, "polarisation_of_plasmon_and_onset": "across c", "lowest_plasmon_eV": null, "interband_onset_eV": null, "reflectance_percent": {"450 nm": 62, "550 nm": 63, "633 nm": 62, "650 nm": 63}, "permittivity_at_633_nm": {"ε1": 5.0, "ε2": 38}, "interband_ε2": {"0.5 eV": 31, "0.75 eV": 36, "1 eV": 53, "1.25 eV": 49, "1.5 eV": 44, "2 eV": 36, "3 eV": 28, "5 eV": 7.3}, "colour_CIELAB": {"L*": 83, "a*": 0, "b*": 0, "C*": 1}, "sunlight_absorbed_by_an_opaque_piece_percent": 37, "daylight_through_a_10_nm_film_percent": 10, "width_of_hyperbolic_range_eV": 0.0, "absorption_of_a_small_sphere_in_water_um2_per_um3": {"400 to 700 nm": 7.7, "700 to 1350 nm": 2.5}, "mean_interband_ε2_from_800_to_2500_nm": 44}, "ground_state": {"method": "r²SCAN", "program": "dft", "energy_above_hull_meV_per_atom": 4, "magnetic_order": "none"}, "notes_on_the_results": {"notes": ["The free electrons' plasma energy is 3.04 eV (3.2 across c and 2.8 along c). The plasmon is given for light polarised across c, where the crystal conducts best. That polarisation's ε₁ first rises through zero at 0.43 eV, but with an ε₂ of 48 that is too damped to count as a plasmon. That polarisation has no plasmon up to 24 eV.", "Up to 8 eV, the mean ε₂ of the transitions between bands has a local peak of 55 at 1.1 eV. For light polarised across c, the ε₂ of the transitions between bands is already over 1 at 0.3 eV, the lowest energy that is looked at, so no onset is given.", "At 633 nm, by axis, ε is −1.0 + 40i across c and 17 + 34i along c. Depending on the polarisation, it reflects 64% across c and 58% along c, a contrast of 7 points by the unrounded values.", "The absorption of a small sphere of it in water has no strong, clear peak between 0.5 and 5 eV, but rises to 69 μm² per μm³ by 5 eV. The sphere's plasmon needs ε₁ near −3.5 and a small ε₂.", "From 2.31 eV to 2.54 eV, ε₁ is negative for one polarisation and positive for another, and that is the widest of several such stretches. But to count as hyperbolic it has to be larger in size than ε₂ in both, and no such range is 0.05 eV wide. Within that stretch it comes nearest at 2.48 eV, where ε is −2.8 + 32i across c and 4.2 + 42i along c."]}, "run_times": {"this_property": ["r²SCAN single point with independent-particle optics (12 atoms, 324 k-points, 162-point k-mesh for the optics, 216 bands, k·p interpolation between the k-points): 4.1 min on 4 vCPUs (AMD EPYC)."]}}